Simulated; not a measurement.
{"formula": "PtSe4", "space_group": "P2_1/c", "property": "lattice thermal conductivity", "of": {"temperature_K": 300}, "method": {"name": "the phonons' Boltzmann equation with three-phonon, four-phonon and isotope scattering but none by electrons, and wave-like tunnelling between branches, on forces from r²SCAN+rVV10", "program": "The DFT code, phono3py 4.13 and FourPhonon 1.3, with our own scripts for the force constants", "known_error": "In our test on six metals, against the lattice's part in published calculations that have the electrons' scattering, three came within 15% and three were about 2 to 4 times too high, and four carbides and nitrides that we checked for their high values were 4 to 9 times too high."}, "notes": ["The conductivity is a mean over directions, for the perfect lattice as it is at 0 K, whether or not that survives to this temperature.", "The force constants were fitted to the forces in 142 randomly displaced supercells, without the long-range forces of Born charges, which need a gap.", "Across weak bonds the value is the least sure: in three layered crystals, other random supercells moved it by 11 to 24%, and the ratio of the best direction to the worst by up to 37%.", "The strongest bonds set the cubic forces' share, which says little of a loosely held atom.", "The carriers' medians are weighted by the heat that each mode carries, and that of the free path needn't be the product of the other two. These medians follow whichever modes still carry the heat, so more scattering can raise them.", "The carriers' speed along a direction is only its part that way, and the figures that name no direction are of the mean.", "Branches are counted from the lowest at each wavevector.", "The phonons' mesh has 891 wavevectors, and a listed mode's share of the heat is that of all its equivalent wavevectors together. The modes nearest Γ also stand for the longer waves that the mesh misses, so their shares, and those of the lowest frequencies, depend on the mesh.", "Tunnelling between branches is in the conductivity, and is left out of the shares of the heat and of the medians.", "The grains' walls are taken to scatter every phonon. The values by axis within one grain include tunnelling.", "An element's sites are numbered in the order in which the structure lists them.", "The heat capacity and the diffusivity too are the vibrations' alone.", "The supercells' electrons are smeared by 0.2 eV, which weakens any anomaly that comes from the Fermi surface.", "Wavevectors q are in the reciprocal axes of the conventional cell.", "The values leave out spin–orbit coupling."], "caution": "Some of these results are doubtful; see the notes after them.", "structure": {"cell": {"a": 6.639, "b": 4.978, "c": 6.886, "beta": 91.82}, "sites": [["Pt", "2a", 0, 0, 0], ["Se", "4e", 0.2007, 0.1945, 0.2816], ["Se", "4e", 0.2866, 0.6763, 0.9822]], "relaxed_in": "r²SCAN+rVV10", "starting_structure": "a calculated one from the Alexandria database"}, "values": {"conductivity_W_per_m_K": 5.4, "conductivity_by_axis_W_per_m_K": {"a": 1.3, "b": 8.8, "c": 6.2}, "isotopically_pure_conductivity_W_per_m_K": 5.6, "conductivity_in_100_nm_grains_W_per_m_K": 3.3, "conductivity_by_axis_within_one_100_nm_grain_W_per_m_K": {"a": 0.68, "b": 5.3, "c": 4.0}, "frequency_below_which_heat_is_carried_in_100_nm_grains_cm-1": {"50%": 46, "90%": 122}, "percent_of_heat_by_the_lowest_three_branches_in_100_nm_grains": 73, "lattice_thermal_diffusivity_mm2_per_s": 3.1, "isochoric_heat_capacity_MJ_per_m3_K": 1.73, "heat_carriers": {"median_free_path_nm": 59, "median_speed_km_per_s": 2.0, "median_lifetime_ps": 24, "percent_of_heat_capacity_that_carries_half_the_heat": 1.6}, "heat_carriers_along_the_best_direction": {"median_speed_km_per_s": 1.9, "median_lifetime_ps": 23, "percent_of_heat_capacity_that_carries_half_the_heat": 0.97}, "heat_carriers_along_the_worst_direction": {"median_speed_km_per_s": 1.4, "median_lifetime_ps": 50, "percent_of_heat_capacity_that_carries_half_the_heat": 0.12}, "frequency_below_which_heat_is_carried_cm-1": {"50%": 35, "90%": 102}, "percent_of_heat_by_frequency_cm-1": {"0 to 20": 18, "20 to 40": 37, "40 to 60": 25, "60 to 80": 6, "80 to 100": 4, "100 to 120": 4, "120 to 140": 2, "over 140": 4}, "percent_of_heat_by_branch": {"1": 28, "2": 27, "3": 28, "4": 2, "5": 1, "6": 1, "7 to 30": 14}, "modes_that_carry_the_most_heat": [{"branch": 3, "at": "q = (1/9, 1/11, 0)", "equivalent_wavevectors": 4, "frequency_cm-1": 24, "speed_km_per_s": 3.6, "lifetime_ps": 92, "percent_of_heat": 2.9}, {"branch": 3, "at": "q = (0, 1/11, 0)", "equivalent_wavevectors": 2, "frequency_cm-1": 24, "speed_km_per_s": 3.8, "lifetime_ps": 120, "percent_of_heat": 2.7}, {"branch": 2, "at": "q = (0, 1/11, 1/9)", "equivalent_wavevectors": 4, "frequency_cm-1": 18, "speed_km_per_s": 2.2, "lifetime_ps": 99, "percent_of_heat": 1.2}, {"branch": 2, "at": "q = (1/3, 1/11, 0)", "equivalent_wavevectors": 4, "frequency_cm-1": 23, "speed_km_per_s": 3.2, "lifetime_ps": 62, "percent_of_heat": 1.1}, {"branch": 3, "at": "q = (1/9, 0, 0)", "equivalent_wavevectors": 2, "frequency_cm-1": 14, "speed_km_per_s": 2.5, "lifetime_ps": 130, "percent_of_heat": 1.1}, {"branch": 3, "at": "q = (0, 0, 1/9)", "equivalent_wavevectors": 2, "frequency_cm-1": 19, "speed_km_per_s": 3.5, "lifetime_ps": 66, "percent_of_heat": 1.1}, {"branch": 2, "at": "q = (4/9, 1/11, 0)", "equivalent_wavevectors": 4, "frequency_cm-1": 23, "speed_km_per_s": 3.2, "lifetime_ps": 55, "percent_of_heat": 1.0}, {"branch": 1, "at": "q = (1/9, 1/11, 0)", "equivalent_wavevectors": 4, "frequency_cm-1": 14, "speed_km_per_s": 2.0, "lifetime_ps": 96, "percent_of_heat": 0.9}], "heat_capacity_weighted_anharmonic_linewidth_percent_of_frequency": 0.8, "cubic_forces_at_classical_thermal_displacements_percent_of_harmonic": 17, "four_phonon_percent_of_heat_carrying_phonons_scattering": 7, "tunnelling_percent_of_conductivity": 1}, "ground_state": {"method": "r²SCAN+rVV10", "program": "dft", "energy_above_hull_meV_per_atom": 64, "magnetic_order": "none"}, "notes_on_the_results": {"notes": ["In r²SCAN+rVV10 the crystal has no gap, or one of under 0.1 eV. Heat that electrons carry, which is most of a good metal's, is left out, and so is their scattering of phonons. In our test, InAs, InSb and black phosphorus, whose calculated gaps are under 0.1 eV, came within 13% of their measured conductivities. Cu, TiC and θ-TaN came within 15% of the lattice's part in published calculations that have that scattering, but W was 4 times as high. Al was about 2 to 3.5 times as high as published even without it. TiN, HfN, TaC and NbC, which were checked for their high values, were 4 to 9 times as high as published lattice parts.", "The conductivity would be 8% higher without four-phonon scattering, and 1% lower in the relaxation-time approximation.", "Our own correction for the longest sound waves, which phono3py's mesh samples poorly, gives 9% of the conductivity.", "By the fitted force constants, the lowest optical mode at Γ is 70 cm⁻¹, with 100% of its kinetic energy on Se (95% on Se2); and the lowest mode of the waves that double the cell, at q = (1/2, 0, 0), is 9 cm⁻¹, moving the atoms mostly along b, with 62% of its kinetic energy on Se (31% on Se1 and 31% on Se2) and 38% on Pt. Under 40 cm⁻¹ the fit can be off by tens of cm⁻¹, and can hide a weak instability. A mode can be low because its atoms are heavy, so these shares needn't show which atom is held most loosely.", "In its harmonic spectrum, by frozen waves, a mode at Γ or on the zone's boundary is too soft, beside the calculation's noise, to be sure of its frequency or that it's real."]}, "run_times": {"this_property": ["Drawing of randomly displaced supercells: 2 s on 4 vCPUs (AMD EPYC).", "r²SCAN+rVV10 single point, 146 runs: from 15 s (30 atoms, 24 k-points) to 58 s (50 atoms, 18 k-points) on 16 vCPUs, summing to 73 min.", "phono3py and FourPhonon, phonon Boltzmann transport with three-phonon scattering and randomly sampled four-phonon processes, after a fit of force constants to given forces (10 atoms, 891 three-phonon q-points): 4.4 min on 16 vCPUs (AMD EPYC).", "Together these used 21 vCPU-hours."]}}